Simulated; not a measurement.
{"material": "P6₃/mmc MnBi(10-10) on P-6m2 WN(10-10)", "family": "joints between two conductors", "design": {"substrate": "WN", "film": "MnBi", "fit": 1}, "method": "One abrupt interface between two stoichiometric slabs in vacuum, at 0 K, with the film strained to the substrate. Indices are on the axes of each space group's standard setting. Each crystal was relaxed beforehand in r²SCAN+rVV10 in VASP. The learned potential PET-MAD ranked its faces and endings, and with D3 chose the arrangement, and but for magnetic metals and some other magnets set the film's thinning and inner displacements and each slab's far face, which DFT holds as they are. r²SCAN+rVV10 in our DFT code (PAW, 480 eV, dipole correction) relaxed up to 6 Å on each side of the interface, and the same atoms of each slab alone, for up to three pairs of endings. The values are those of the pair with the highest work of separation less the cost of its two cuts, which is the potential's less what the bare slabs gain in DFT.", "check_against_measurements": {"summary": "The works were compared with published values for 30 pairs. The 6 pairs of solid elements, whose values rest on estimated surface energies, were 0.27 J/m² off (root mean square), but the 24 of a metal on a carbide, nitride or boride, mostly measured as liquid drops and then raised by 28% (the median by which the solid metals' calculated surface energies exceed their liquids' measured surface tensions), were 1.3 J/m² too high on average, and their differences hardly beat predicting none (1.15 against 1.26 J/m²). The work functions of 41 faces, nearly all of elements, were 0.31 eV off, and 0.11 eV too low on average. Works between other compounds, and the distance, are unchecked. About a fifth of the library was added after this comparison: most of its magnets, ordered alloys and semimetals, every crystal of over 24 atoms, and those with Pr, Nd or a noble gas.", "properties": {"work of separation": {"bar": "missed, with an error in a change of 1.18 J/m², against a bar of 0.45 and 1.44 for predicting no change", "least_change_taken_as_resolved": "1.45 J/m²"}, "contact potential": {"bar": "missed, with an error in a change of 0.41 eV, against a bar of 0.30 and 0.82 for predicting no change", "least_change_taken_as_resolved": "0.45 eV"}}}, "warnings": ["r²SCAN often makes a magnetic metal's moments too large, as it may MnBi's.", "Nothing tests whether the two crystals would react, or whether this interface could be grown. Other faces, endings or oxygen contents can give very different values."], "substrate": {"formula": "WN", "space_group": "P-6m2", "lattice_lengths_A": [2.845, 2.845, 2.888], "face": "(10-10)", "cells_in_the_ending": 1, "outer_planes_before_relaxing": "N, W at 0.8 Å, N at 2.5 Å", "bare_work_function_eV": 5.1}, "film": {"formula": "MnBi", "space_group": "P6_3/mmc", "lattice_lengths_A": [4.28, 4.28, 5.998], "face": "(10-10)", "cells_in_the_ending": 1, "outer_planes_before_relaxing": "Bi, Mn₂ at 1.2 Å, Bi at 2.5 Å", "note": "The lattice lengths are the unstrained crystal's, and the bare levels the strained film's.", "bare_work_function_eV": 4.4}, "fit": "2 cells of MnBi(10-10) on 6 of WN(10-10), with [0001] along [0001], in 49.3 Å² and 92 atoms; the film is strained by −0.3% and −3.7% in the plane and +2.2% along its normal", "values": {"work_of_separation_J_per_m2": 0.48, "shortest_distance_across_A": 3.11, "contact_potential_eV": -0.69}, "standard_errors": {}, "definitions": {"work_of_separation_J_per_m2": "The energy to part the interface into two relaxed slabs, with the film still strained.", "shortest_distance_across_A": "The shortest distance between an atom of the substrate and one of the film.", "contact_potential_eV": "The film's work function less the substrate's, on the bare faces that join."}, "search": ["the learned potential PET-MAD, with D3's dispersion, relaxed 32 placings, and has a work of separation of 0.40 J/m² for this one", "WN ends, before relaxing and in one cell of its face, in N, W at 0.8 Å, N at 2.5 Å", "MnBi ends, before relaxing and in one cell of its face, in Bi, Mn₂ at 1.2 Å, Bi at 2.5 Å", "the potential has no spin, and was given Ti in place of Mn", "in the search, magnetic MnBi kept its bulk's structure throughout"], "other_endings": [], "bonding": "shortest distance across 3.11 Å (Bi–N, the film's atom first); contacts within 1.17 times their covalent radii and 0.7 Å of both atoms' shortest: Bi–W 2.0 per nm² at 3.25 Å", "magnetism": ["bulk MnBi is ferromagnetic, with 4.0 µB on Mn and 3.9 µB for each formula unit, which came lowest from 6 collinear starts in VASP's r²SCAN before it was relaxed, by 113 meV for each magnetic atom; longer and non-collinear orders weren't tried, and the real crystal's may differ", "in our DFT code's spheres, which differ from VASP's, its magnetic atoms nearest the interface have 4.1 µB on Mn, against 4.1 µB on Mn at the bare face; inside the slab they have 4.0 µB on Mn", "with spins started as in the bulk, the joined cell has 61.5 µB, and its parts 61.6"], "moments_of_the_structures_atoms_bohr_magnetons": [-0.0, 0.0, -0.0, -0.0, -0.0, 0.0, -0.0, -0.0, -0.01, -0.02, -0.0, 0.0, -0.0, -0.0, -0.0, 0.0, -0.01, -0.0, -0.02, -0.02, -0.0, -0.0, -0.0, -0.0, -0.0, 0.0, -0.0, 0.0, -0.01, -0.01, -0.0, -0.0, -0.0, -0.0, -0.0, 0.0, -0.0, 0.0, -0.01, -0.01, -0.0, -0.0, -0.0, -0.0, 0.0, 0.0, -0.0, -0.0, 0.0, -0.01, -0.0, -0.0, -0.0, -0.0, -0.01, 0.0, -0.0, -0.0, 0.05, -0.01, -0.23, 4.14, 4.14, -0.17, -0.16, 3.98, 3.99, -0.16, -0.16, 3.97, 3.97, -0.15, -0.16, 4.07, 4.07, -0.22, -0.23, 4.14, 4.14, -0.17, -0.16, 3.98, 3.99, -0.16, -0.16, 3.97, 3.97, -0.15, -0.16, 4.08, 4.08, -0.2], "structure": {"cell_A": [[0.0, 5.776, 0.0], [-8.535, 0.0, 0.0], [0.0, 0.0, 40.32]], "symbols": "W N W N W N W N W N W N W N W N W N W N W N W N W N W N W N W N W N W N W N W N W N W N W N W N W N W N W N W N W N W N Bi Mn Mn Bi Bi Mn Mn Bi Bi Mn Mn Bi Bi Mn Mn Bi Bi Mn Mn Bi Bi Mn Mn Bi Bi Mn Mn Bi Bi Mn Mn Bi", "substrate_atoms": 60, "positions_from_the_learned_potential_A": [[-5.69, 5.77, 6.64], [-4.27, 1.44, 7.36], [-4.27, 5.77, 9.01], [-2.85, 1.45, 9.85], [-5.69, 0.0, 11.49], [-4.27, 1.44, 12.31], [-4.27, 5.77, 13.95], [-2.85, 1.44, 14.73], [-5.69, 5.77, 16.38], [-4.27, 1.44, 17.05], [-5.69, 2.89, 6.64], [-4.27, 4.33, 7.36], [-4.27, 2.89, 9.01], [-2.85, 4.33, 9.85], [-5.69, 2.89, 11.49], [-4.27, 4.33, 12.31], [-4.27, 2.89, 13.96], [-2.85, 4.33, 14.73], [-5.7, 2.88, 16.4], [-4.27, 4.33, 17.05], [-2.84, 5.77, 6.64], [-1.42, 1.44, 7.36], [-1.42, 5.77, 9.01], [-0.0, 1.45, 9.85], [-2.84, 0.0, 11.49], [-1.42, 1.44, 12.31], [-1.42, 5.77, 13.96], [-0.0, 1.45, 14.75], [-2.85, 5.77, 16.38], [-1.44, 1.42, 17.1], [-2.84, 2.89, 6.64], [-1.42, 4.33, 7.36], [-1.42, 2.89, 9.01], [-0.0, 4.33, 9.85], [-2.84, 2.89, 11.49], [-1.42, 4.33, 12.31], [-1.42, 2.89, 13.97], [-0.0, 4.33, 14.75], [-2.83, 2.88, 16.4], [-1.44, 4.34, 17.09], [-8.53, 5.77, 6.64], [-7.11, 1.44, 7.36], [-7.11, 5.77, 9.01], [-5.69, 1.45, 9.85], [-8.53, 0.0, 11.49], [-7.11, 1.44, 12.31], [-7.12, 0.0, 13.96], [-5.69, 1.45, 14.73], [-0.0, 5.77, 16.4], [-7.1, 1.42, 17.09], [-8.53, 2.89, 6.64], [-7.11, 4.33, 7.36], [-7.11, 2.89, 9.01], [-5.69, 4.33, 9.85], [-8.53, 2.89, 11.49], [-7.11, 4.33, 12.31], [-7.12, 2.89, 13.97], [-5.69, 4.33, 14.73], [-0.0, 2.88, 16.45], [-7.1, 4.34, 17.09], [-2.1, 5.77, 33.68], [-4.23, 4.33, 32.41], [-4.23, 1.44, 32.41], [-6.36, 2.88, 31.15], [-4.23, 5.77, 29.89], [-6.36, 4.33, 28.62], [-6.36, 1.44, 28.62], [-4.23, 2.88, 27.36], [-2.1, 5.77, 26.1], [-4.23, 4.33, 24.84], [-4.23, 1.44, 24.84], [-6.36, 2.88, 23.57], [-4.23, 5.77, 22.31], [-2.1, 4.33, 21.05], [-2.1, 1.44, 21.05], [-4.23, 2.88, 19.79], [-6.36, 5.77, 33.68], [-8.5, 4.33, 32.41], [-8.5, 1.44, 32.41], [-2.1, 2.88, 31.15], [-8.5, 5.77, 29.89], [-2.1, 4.33, 28.62], [-2.1, 1.44, 28.62], [-8.5, 2.88, 27.36], [-6.36, 5.77, 26.1], [-8.5, 4.33, 24.84], [-8.5, 1.44, 24.84], [-2.1, 2.88, 23.57], [-8.5, 5.77, 22.31], [-6.36, 4.33, 21.05], [-6.36, 1.44, 21.05], [-8.5, 2.88, 19.79]], "relaxed_positions_A": [[-5.69, 5.77, 6.64], [-4.27, 1.44, 7.36], [-4.27, 5.77, 9.01], [-2.85, 1.45, 9.85], [-5.69, 0.0, 11.49], [-4.27, 1.44, 12.31], [-4.27, 5.78, 13.97], [-2.84, 1.44, 14.74], [-5.69, 5.77, 16.4], [-4.27, 1.43, 17.1], [-5.69, 2.89, 6.64], [-4.27, 4.33, 7.36], [-4.27, 2.89, 9.01], [-2.85, 4.33, 9.85], [-5.69, 2.89, 11.49], [-4.27, 4.33, 12.31], [-4.27, 2.89, 13.97], [-2.84, 4.33, 14.74], [-5.7, 2.89, 16.41], [-4.27, 4.35, 17.1], [-2.84, 5.77, 6.64], [-1.42, 1.44, 7.36], [-1.42, 5.77, 9.01], [-0.0, 1.45, 9.85], [-2.84, 0.0, 11.49], [-1.42, 1.44, 12.31], [-1.41, 5.77, 13.98], [-0.0, 1.46, 14.76], [-2.85, 5.77, 16.4], [-1.44, 1.42, 17.13], [-2.84, 2.89, 6.64], [-1.42, 4.33, 7.36], [-1.42, 2.89, 9.01], [-0.0, 4.33, 9.85], [-2.84, 2.89, 11.49], [-1.42, 4.33, 12.31], [-1.42, 2.89, 13.98], [-0.0, 4.32, 14.76], [-2.84, 2.89, 16.41], [-1.44, 4.35, 17.13], [-8.53, 5.77, 6.64], [-7.11, 1.44, 7.36], [-7.11, 5.77, 9.01], [-5.69, 1.45, 9.85], [-8.53, 0.0, 11.49], [-7.11, 1.44, 12.31], [-7.12, -0.0, 13.98], [-5.69, 1.44, 14.74], [-0.0, 5.77, 16.41], [-7.09, 1.42, 17.12], [-8.53, 2.89, 6.64], [-7.11, 4.33, 7.36], [-7.11, 2.89, 9.01], [-5.69, 4.33, 9.85], [-8.53, 2.89, 11.49], [-7.11, 4.33, 12.31], [-7.12, 2.89, 13.98], [-5.69, 4.33, 14.74], [-0.0, 2.89, 16.49], [-7.09, 4.35, 17.12], [-2.1, 5.77, 33.63], [-4.23, 4.33, 32.36], [-4.23, 1.44, 32.36], [-6.37, 2.88, 31.1], [-4.23, 5.77, 29.84], [-6.37, 4.33, 28.58], [-6.37, 1.44, 28.58], [-4.23, 2.88, 27.31], [-2.1, 5.77, 26.05], [-4.23, 4.33, 24.8], [-4.23, 1.43, 24.8], [-6.37, 2.88, 23.58], [-4.23, 5.77, 22.24], [-2.09, 4.29, 21.07], [-2.09, 1.48, 21.07], [-4.23, 2.88, 19.85], [-6.37, 5.77, 33.63], [-8.5, 4.33, 32.36], [-8.5, 1.44, 32.36], [-2.1, 2.88, 31.1], [-8.5, 5.77, 29.84], [-2.1, 4.33, 28.58], [-2.1, 1.44, 28.58], [-8.5, 2.88, 27.31], [-6.37, 5.77, 26.05], [-8.5, 4.33, 24.8], [-8.5, 1.43, 24.8], [-2.1, 2.88, 23.59], [-8.5, 5.77, 22.25], [-6.38, 4.28, 21.06], [-6.38, 1.48, 21.06], [-8.5, 2.88, 19.74]], "largest_force_eV_per_A": 0.07}, "run_times": ["structure search with the learned potential PET-MAD and D3 (92 atoms): 140 s on 16 vCPUs (AMD EPYC).", "r²SCAN+rVV10 relaxation of a slab in our DFT code, 3 runs (32 to 92 atoms): 44 to 315 s each on 16 vCPUs (AMD EPYC, Intel Xeon).", "r²SCAN+rVV10 single point of a slab in our DFT code (92 atoms): 146 s on 60 vCPUs (AMD EPYC).", "r²SCAN+rVV10 single point of a slab in our DFT code, 2 runs (32 to 60 atoms): 39 to 152 s each on 16 vCPUs (AMD EPYC, Intel Xeon)."]}